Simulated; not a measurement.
{"formula": "LaB2C2", "space_group": "P4/mbm", "property": "surface energy and work function", "of": {"face": "(1 0 1)", "terminations": ["La, with BC at 0.48 Å beneath it as cut", "BC, with BC at 0.65 Å beneath it as cut"]}, "method": {"name": "r²SCAN on a slab", "program": "dft", "known_error": "In our r²SCAN tests, work functions were 0.2 eV too low on average and up to 0.7 (37 faces of 16 crystals), and five elements' mean surface energies within 21% of measurement; compounds' are untested."}, "notes": ["Those differ slightly, which adds to the error of any difference between the runs, and can by itself fail a check.", "The surface stress is rough: in our test on one face of a metal, it went from 0.8 to 1.9 N/m with the mesh and the thickness.", "The slab's two sides differ, so its energy and stress are their means, and any pair of numbers is in the order of the terminations.", "The slab is bare and stoichiometric. A learned potential (PET-OMat) chose its cut and starting positions, from which r²SCAN relaxed it, with its middle held. A reconstruction may have been missed, and no other thickness was tried."], "structure": {"cell": {"a": 5.39, "c": 4}, "sites": [["La", "2a", 0, 0, 0], ["B", "4h", 0.1379, 0.6379, 0.5], ["C", "4h", 0.339, 0.839, 0.5]], "relaxed_in": "r²SCAN", "starting_structure": "a measured one from the Crystallography Open Database", "slab": {"atoms": 40, "thickness_A": 12.8, "surface_cell": {"a": 5.39, "b": 6.71, "gamma": 90.0}}}, "values": {"mean_surface_energy_J_per_m2": 1.7, "work_function_eV": [2.15, 3.66], "mean_tensile_surface_stress_averaged_over_directions_N_per_m": 1.0, "outer_atoms_move_out_from_slab_middle_A": [{"La": -0.13}, {"C": -0.27, "B": -0.23}]}, "ground_state": {"method": "r²SCAN", "program": "dft", "energy_above_hull_meV_per_atom": 0, "magnetic_order": "none"}, "notes_on_the_results": {"notes": ["The cut breaks 22.1 La–B (2.89 Å), 22.1 La–C (2.84 Å), 5.5 B–C (1.62 Å), 5.5 La–La (3.81 Å) and 2.8 B–B (2.10 Å) bonds per nm², for the two new faces together.", "Another cut of this face gives 1.7 J/m²."]}, "run_times": {"this_property": ["The learned potential PET-OMat, first guess at the structure, which DFT may not use (10 atoms): 8 s on 4 vCPUs (Intel Xeon).", "The learned potential PET-OMat, screening and relaxations of candidate slabs, 3 runs (at most 112 atoms): from 2.0 min (1 face) to 7.8 min (12 faces) on 16 vCPUs (AMD EPYC), summing to 12 min.", "r²SCAN relaxation in a fixed cell, 6 runs (cell with vacuum): from 17 s (30 atoms, 49 k-points, 5 steps) to 95 s (80 atoms, 21 k-points, 7 steps) on 16 vCPUs (AMD EPYC), summing to 5.7 min.", "r²SCAN single point, 10 runs: from 8 s (10 atoms, 2,057 k-points) to 1.8 min (80 atoms, 55 k-points, cell with vacuum) on 16 vCPUs (AMD EPYC), summing to 6.8 min.", "r²SCAN single point (30 atoms, 121 k-points, cell with vacuum): 40 s on 16 vCPUs (AMD EPYC).", "Together these used 6.8 vCPU-hours.", "These runs were for 6 cuts of its faces together."]}}